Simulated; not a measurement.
{"series": "Ions by the loss of I from CHₙI, in the gas", "what_changes": "the number of H ligands, n", "about": "These values are gathered from the members' own records, and the series may have further members that aren't given here. A pair of members is compared in the methods that have both. The methods disagree on it if two put it in opposite orders, each by more than any stated margin, and it's otherwise too close to tell if one is within that margin. Signs are counted likewise. A percentage is null where the mean size is within the margin. Agreement between methods doesn't show that they're right.", "quantities": [{"quantity": "the threshold at 0 K of dissociative attachment, with the electron on what is lost, in eV", "methods_and_checks": ["A threshold is the least energy that an electron has to bring for the parts at rest, with no barrier or resonance calculated, and a negative one means that the step gives out energy. Single points in PySCF, in a triple-zeta basis with diffuse functions (quadruple zeta for CCSD(T)), on ωB97X-D3(BJ) structures, with a shared spin–orbit shift and, unless the value is vertical, zero-point energy. A member may never have been made. Each ion has the lowest form that any start reached. Other isomers weren't searched for, and may lie lower. Thresholds of attachment aren't checked against measurements."], "members": [{"member": "e⁻ + CI → C + I⁻", "ωB97M-V": -0.37, "PBE0-D3(BJ)": -0.1, "r²SCAN-D4": -0.12, "B2GP-PLYP-D3(BJ)": -0.33, "CCSD(T)": -0.3}, {"member": "e⁻ + CHI → CH + I⁻", "note": "The methods disagree on the spin of CHI: the triplet is lower in PBE0-D3(BJ) and r²SCAN-D4, by up to 0.25 eV. The relaxed CHI is taken as the singlet in every method. In the reference determinant of CCSD(T), CHI is a mixture of spins (⟨S²⟩ is 0.48, against 0.00 for a pure singlet), which makes CCSD(T) less sure.", "ωB97M-V": -0.31, "PBE0-D3(BJ)": -0.16, "r²SCAN-D4": -0.16, "B2GP-PLYP-D3(BJ)": -0.3, "CCSD(T)": -0.31}, {"member": "e⁻ + CH2I → CH2 + I⁻", "ωB97M-V": -0.19, "PBE0-D3(BJ)": -0.11, "r²SCAN-D4": -0.23, "B2GP-PLYP-D3(BJ)": -0.18, "CCSD(T)": -0.2}, {"member": "e⁻ + CH3I → CH3 + I⁻", "ωB97M-V": -0.61, "PBE0-D3(BJ)": -0.6, "r²SCAN-D4": -0.79, "B2GP-PLYP-D3(BJ)": -0.64, "CCSD(T)": -0.63}], "agreement": {"margin": 0.05, "all methods": {"on_each_member's_sign": {"agree": 4, "disagree": 0}, "on_each_pair's_order": {"agree": 3, "disagree": 3}}, "PBE0-D3(BJ) against ωB97M-V": {"on_each_member's_sign": {"agree": 4, "disagree": 0}, "on_each_pair's_order": {"agree": 3, "disagree": 1, "too_close_to_tell": 2}, "mean_difference": 0.128, "mean_absolute_difference_as_percent_of_the_mean_size": 34.5, "mean_absolute_difference_in_changes_between_members_as_percent_of_their_mean_size": 64.4}, "r²SCAN-D4 against ωB97M-V": {"on_each_member's_sign": {"agree": 4, "disagree": 0}, "on_each_pair's_order": {"agree": 3, "disagree": 2, "too_close_to_tell": 1}, "mean_difference": 0.045, "mean_absolute_difference_as_percent_of_the_mean_size": 41.9, "mean_absolute_difference_in_changes_between_members_as_percent_of_their_mean_size": 112.1}, "B2GP-PLYP-D3(BJ) against ωB97M-V": {"on_each_member's_sign": {"agree": 4, "disagree": 0}, "on_each_pair's_order": {"agree": 5, "disagree": 0, "too_close_to_tell": 1}, "mean_difference": 0.0075, "mean_absolute_difference_as_percent_of_the_mean_size": 6.1, "mean_absolute_difference_in_changes_between_members_as_percent_of_their_mean_size": 15.9}, "CCSD(T) against ωB97M-V": {"on_each_member's_sign": {"agree": 4, "disagree": 0}, "on_each_pair's_order": {"agree": 5, "disagree": 0, "too_close_to_tell": 1}, "mean_difference": 0.01, "mean_absolute_difference_as_percent_of_the_mean_size": 6.8, "mean_absolute_difference_in_changes_between_members_as_percent_of_their_mean_size": 21.2}}}, {"quantity": "the threshold at 0 K of dissociative ionisation, in eV", "methods_and_checks": ["A threshold is the least energy that an electron has to bring for the parts at rest, with no barrier or resonance calculated, and a negative one means that the step gives out energy. Single points in PySCF, in a triple-zeta basis with diffuse functions (quadruple zeta for CCSD(T)), on ωB97X-D3(BJ) structures, with a shared spin–orbit shift and, unless the value is vertical, zero-point energy. A member may never have been made. Each ion has the lowest form that any start reached. Other isomers weren't searched for, and may lie lower. The check that follows covers only the members that are marked as within it. On 16 measured thresholds of dissociative ionisation (of halomethanes, three hydrides and three carbonyls), ωB97M-V is off by a mean of 0.25 eV (2.1%), which passes the limit of 3% that was set beforehand, as do its trends."], "members": [{"member": "e⁻ + CI → C⁺ + I + 2 e⁻", "ωB97M-V": 13.86, "PBE0-D3(BJ)": 14.38, "r²SCAN-D4": 14.55, "B2GP-PLYP-D3(BJ)": 13.91, "CCSD(T)": 13.84}, {"member": "e⁻ + CHI → CH⁺ + I + 2 e⁻", "note": "It's within the check. The methods disagree on the spin of CHI: the triplet is lower in PBE0-D3(BJ) and r²SCAN-D4, by up to 0.25 eV. The relaxed CHI is taken as the singlet in every method. In the reference determinant of CCSD(T), CHI is a mixture of spins (⟨S²⟩ is 0.48, against 0.00 for a pure singlet), which makes CCSD(T) less sure.", "ωB97M-V": 13.28, "PBE0-D3(BJ)": 13.79, "r²SCAN-D4": 13.79, "B2GP-PLYP-D3(BJ)": 13.39, "CCSD(T)": 13.22}, {"member": "e⁻ + CH2I → CH2⁺ + I + 2 e⁻", "ωB97M-V": 13.01, "PBE0-D3(BJ)": 13.34, "r²SCAN-D4": 13.37, "B2GP-PLYP-D3(BJ)": 12.99, "CCSD(T)": 13.08}, {"member": "e⁻ + CH3I → CH3⁺ + I + 2 e⁻", "note": "It's within the check.", "ωB97M-V": 12.05, "PBE0-D3(BJ)": 12.36, "r²SCAN-D4": 12.37, "B2GP-PLYP-D3(BJ)": 12.05, "CCSD(T)": 12.12}], "agreement": {"margin": 0.05, "all methods": {"on_each_member's_sign": {"agree": 4, "disagree": 0}, "on_each_pair's_order": {"agree": 6, "disagree": 0}}, "PBE0-D3(BJ) against ωB97M-V": {"on_each_member's_sign": {"agree": 4, "disagree": 0}, "on_each_pair's_order": {"agree": 6, "disagree": 0}, "mean_difference": 0.417, "mean_absolute_difference_as_percent_of_the_mean_size": 3.2, "mean_absolute_difference_in_changes_between_members_as_percent_of_their_mean_size": 14.2}, "r²SCAN-D4 against ωB97M-V": {"on_each_member's_sign": {"agree": 4, "disagree": 0}, "on_each_pair's_order": {"agree": 6, "disagree": 0}, "mean_difference": 0.47, "mean_absolute_difference_as_percent_of_the_mean_size": 3.6, "mean_absolute_difference_in_changes_between_members_as_percent_of_their_mean_size": 22.1}, "B2GP-PLYP-D3(BJ) against ωB97M-V": {"on_each_member's_sign": {"agree": 4, "disagree": 0}, "on_each_pair's_order": {"agree": 6, "disagree": 0}, "mean_difference": 0.035, "mean_absolute_difference_as_percent_of_the_mean_size": 0.3, "mean_absolute_difference_in_changes_between_members_as_percent_of_their_mean_size": 7.7}, "CCSD(T) against ωB97M-V": {"on_each_member's_sign": {"agree": 4, "disagree": 0}, "on_each_pair's_order": {"agree": 6, "disagree": 0}, "mean_difference": 0.015, "mean_absolute_difference_as_percent_of_the_mean_size": 0.4, "mean_absolute_difference_in_changes_between_members_as_percent_of_their_mean_size": 8.4}}}, {"quantity": "the threshold at 0 K of dissociative attachment, with the electron on what remains, in eV", "methods_and_checks": ["A threshold is the least energy that an electron has to bring for the parts at rest, with no barrier or resonance calculated, and a negative one means that the step gives out energy. Single points in PySCF, in a triple-zeta basis with diffuse functions (quadruple zeta for CCSD(T)), on ωB97X-D3(BJ) structures, with a shared spin–orbit shift and, unless the value is vertical, zero-point energy. A member may never have been made. Each ion has the lowest form that any start reached. Other isomers weren't searched for, and may lie lower. Thresholds of attachment aren't checked against measurements."], "members": [{"member": "e⁻ + CI → C⁻ + I", "ωB97M-V": 1.23, "PBE0-D3(BJ)": 1.46, "r²SCAN-D4": 1.4, "B2GP-PLYP-D3(BJ)": 1.41, "CCSD(T)": 1.4}, {"member": "e⁻ + CHI → CH⁻ + I", "note": "The methods disagree on the spin of CHI: the triplet is lower in PBE0-D3(BJ) and r²SCAN-D4, by up to 0.25 eV. The relaxed CHI is taken as the singlet in every method. In the reference determinant of CCSD(T), CHI is a mixture of spins (⟨S²⟩ is 0.48, against 0.00 for a pure singlet), which makes CCSD(T) less sure.", "ωB97M-V": 1.37, "PBE0-D3(BJ)": 1.42, "r²SCAN-D4": 1.31, "B2GP-PLYP-D3(BJ)": 1.42, "CCSD(T)": 1.44}, {"member": "e⁻ + CH2I → CH2⁻ + I", "ωB97M-V": 2.08, "PBE0-D3(BJ)": 2.31, "r²SCAN-D4": 2.24, "B2GP-PLYP-D3(BJ)": 2.18, "CCSD(T)": 2.11}, {"member": "e⁻ + CH3I → CH3⁻ + I", "ωB97M-V": 2.26, "PBE0-D3(BJ)": 2.45, "r²SCAN-D4": 2.35, "B2GP-PLYP-D3(BJ)": 2.33, "CCSD(T)": 2.26}], "agreement": {"margin": 0.05, "all methods": {"on_each_member's_sign": {"agree": 4, "disagree": 0}, "on_each_pair's_order": {"agree": 5, "disagree": 1}}, "PBE0-D3(BJ) against ωB97M-V": {"on_each_member's_sign": {"agree": 4, "disagree": 0}, "on_each_pair's_order": {"agree": 5, "disagree": 0, "too_close_to_tell": 1}, "mean_difference": 0.175, "mean_absolute_difference_as_percent_of_the_mean_size": 10.1, "mean_absolute_difference_in_changes_between_members_as_percent_of_their_mean_size": 15.3}, "r²SCAN-D4 against ωB97M-V": {"on_each_member's_sign": {"agree": 4, "disagree": 0}, "on_each_pair's_order": {"agree": 5, "disagree": 1}, "mean_difference": 0.09, "mean_absolute_difference_as_percent_of_the_mean_size": 6.9, "mean_absolute_difference_in_changes_between_members_as_percent_of_their_mean_size": 20.0}, "B2GP-PLYP-D3(BJ) against ωB97M-V": {"on_each_member's_sign": {"agree": 4, "disagree": 0}, "on_each_pair's_order": {"agree": 5, "disagree": 0, "too_close_to_tell": 1}, "mean_difference": 0.1, "mean_absolute_difference_as_percent_of_the_mean_size": 5.8, "mean_absolute_difference_in_changes_between_members_as_percent_of_their_mean_size": 11.1}, "CCSD(T) against ωB97M-V": {"on_each_member's_sign": {"agree": 4, "disagree": 0}, "on_each_pair's_order": {"agree": 5, "disagree": 0, "too_close_to_tell": 1}, "mean_difference": 0.0675, "mean_absolute_difference_as_percent_of_the_mean_size": 3.9, "mean_absolute_difference_in_changes_between_members_as_percent_of_their_mean_size": 14.5}}}]}